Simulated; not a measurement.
{"formula": "Ti2Ni5Ir", "space_group": "Pbam", "property": "plasma frequency and Fermi velocity", "method": {"name": "r²SCAN", "program": "The DFT code and BoltzTraP2 26.3.1", "known_error": "In our tests on 28 metals, its plasma frequencies missed the measured ones by 13% in the median and were mostly too high, most of all in the magnets Fe and FeSn, at 1.7 and 2.6 times the measured."}, "notes": ["BoltzTraP2 interpolated the bands from 3402 irreducible k-points. The sums over the Fermi surface are at 300 K, without spin–orbit coupling. The plasma frequency is Drude's, unscreened. All electrons are taken to have one mean free path λ, which isn't calculated. Correlations that make electrons heavier are left out.", "These are the figures of the magnetic order that is given, and can change much with that order."], "caution": "The crystal's structure or ground state is in some doubt; see the notes after the results.", "values": {"plasma_frequency_eV": 2.83, "rms_fermi_velocity_1e5_m_per_s": 2.66, "resistivity_times_mean_free_path_1e-16_ohm_m2": 20.4, "lowest_plasma_frequency_eV": 2.54, "highest_plasma_frequency_eV": 3.1, "resistivity_times_mean_free_path_along_best_axis_1e-16_ohm_m2": 16.8, "resistivity_times_mean_free_path_along_worst_axis_1e-16_ohm_m2": 26.4, "spin_polarisation_of_current_percent": -6}, "structure": {"cell": {"a": 5.153, "b": 10.286, "c": 3.604}, "sites": [["Ti", "4g", 0.2499, 0.3734, 0], ["Ni", "2b", 0, 0, 0.5], ["Ni", "4g", 0.2412, 0.1286, 0], ["Ni", "4h", 0.0077, 0.752, 0.5], ["Ir", "2d", 0, 0.5, 0.5]], "relaxed_in": "r²SCAN", "starting_structure": "a calculated one from the Alexandria database"}, "ground_state": {"method": "r²SCAN", "program": "dft", "energy_above_hull_meV_per_atom": 6, "magnetic_order": "ferromagnetic", "kind_of_order_is_decided_in_this_method": false}, "notes_on_the_results": {"notes": ["The plasma frequency is 3.10 eV along a, 2.81 along c and 2.54 along b, with a root mean square of 2.83.", "The resistivity times λ is 16.8 × 10⁻¹⁶ Ω m² along a, 20.2 along c and 26.4 along b, with a harmonic mean of 20.4.", "The mean plasma frequency is 1.94 eV for the majority spin and 2.05 eV for the minority spin, which add in squares. In these sums the two spins have 0.17 and 0.35 states per eV and atom, with root-mean-square velocities of 3.19 and 2.36 × 10⁵ m/s. With one relaxation time, the current's spin polarisation is 6%, in favour of the minority spin.", "The remaining notes are on the crystal's structure and ground state.", "The magnetic order is undecided, since no order with opposed spins was tried. DFT often gives a metal weak moments that the real one lacks, so this one's may not be real."]}, "run_times": {"this_property": ["r²SCAN single point with band energies, 23 runs (16 atoms, 448 k-points, spin-polarised): from 35 s (bands at 88 k-points) to 84 s (bands at 310 k-points) on 16 vCPUs, summing to 24 min.", "BoltzTraP2, band interpolation and Boltzmann transport, 4 runs (16 atoms, 22 bands): from 7 s (88 irreducible k-points) to 19 s (1,235 irreducible k-points) on 4 vCPUs (AMD EPYC), summing to 42 s.", "BoltzTraP2, band interpolation and Boltzmann transport (16 atoms, 22 bands, 3,402 irreducible k-points): 83 s on 32 vCPUs (AMD EPYC).", "Together these used 7.2 vCPU-hours."]}}